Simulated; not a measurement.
{"formula": "BiMn(AsO4)2", "space_group": "I-4m2", "property": "magnetic ground state among collinear orders", "method": {"name": "r²SCAN+U (U = 1.7 eV on Mn)", "program": "dft", "known_error": "On oxides and halides with a U in our tests, it told rightly whether a magnet has a net moment or is an antiferromagnet in 158 of 184, missed measured ordered moments by 0.3 μB on average, and gave an order to 10 of 11 that really have none. Its competing phases and elements may have used any of our builds. Put on one zero, their energies agreed within 0.13 meV per atom in nine of ten, but about one magnetic run in fifty ended in another state."}, "notes": ["The moments are spins alone, and a site's is that within a sphere whose radius is about 0.4 of its atom's shortest bond.", "The values with spin–orbit coupling rest on a further run, with no atom moved and the spins started along c. All the others leave it out.", "The polarisation is averaged over about 0.1 eV.", "Moments that are too large can reverse the polarisation's sign, as they do in iron."], "caution": "Some of these results are doubtful; see the notes after them.", "values": {"magnetic_order": "ferromagnetic", "kind_of_order_is_decided_in_this_method": false, "net_moment_μB_per_formula_unit": 4.67, "magnetisation_T": 0.36, "site_moments_μB": {"Mn": 4.27}, "spin_polarisation_at_fermi_level_percent": 35, "with_spin_orbit": {"sizes_of_spin_moments_μB": {"Mn": 4.27}, "net_spin_moment_μB_per_formula_unit": 4.64}, "without_it_on_the_same_k_points": {"sizes_of_spin_moments_μB": {"Mn": 4.27}, "net_spin_moment_μB_per_formula_unit": 4.61}, "list_of_orders": [{"order": "spins opposed in all of the Mn–Mn pairs at 5.84 Å, none at 6.30 Å and none at 6.96 Å", "energy_meV_per_magnetic_atom": -1.1}, {"order": "parallel spins", "energy_meV_per_magnetic_atom": 0}, {"order": "spins opposed in 3/4 of the Mn–Mn pairs at 5.84 Å, half at 6.30 Å and 1/4 at 6.96 Å", "energy_meV_per_magnetic_atom": 10.9}, {"order": "spins opposed in half of the Mn–Mn pairs at 5.84 Å, all at 6.30 Å and half at 6.96 Å", "energy_meV_per_magnetic_atom": 16.7}]}, "structure": {"cell": {"a": 6.959, "c": 6.299}, "sites": [["Bi", "2a", 0, 0, 0], ["Mn", "2c", 0, 0.5, 0.25], ["As", "2b", 0, 0, 0.5], ["As", "2d", 0, 0.5, 0.75], ["O", "8i", 0.1856, 0, 0.6756], ["O", "8i", 0.3211, 0, 0.0685]], "relaxed_in": "r²SCAN+U (U = 1.7 eV on Mn)", "starting_structure": "a calculated one from the Alexandria database"}, "ground_state": {"method": "r²SCAN+U", "program": "dft", "energy_above_hull_meV_per_atom": 146}, "notes_on_the_results": {"notes": ["By their coarse meshes of k-points, the list's energies can be several meV off.", "In r²SCAN the crystal comes out antiferromagnetic instead.", "The magnetic order is undecided, since the lowest states are too close to rank with confidence. One of them has opposed spins and no net moment, and the values are for another.", "This is the lowest state found from eight collinear starts. The list's distances and energies, per Mn, are from rougher runs with fewer k-points, on the structure relaxed from parallel spins. The differences below zero are too small for those runs to tell, and the lowest had no final run. The list leaves out further states, from +26 up.", "The electrons with a U may settle in several states, and this is the lowest that a search found in this cell.", "The ground state's Fermi level lies about 0.5 eV below a gap of about 3.5 eV, with 1 hole between them for every 12 atoms.", "The crystal comes out as a metal with its U, which suits insulators: a U favours moments, and an order of charges or orbitals that would open a gap can be missed."]}}